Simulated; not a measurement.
{"formula": "Mn2FeGaO6", "space_group": "P1", "property": "band gap and magnetic moments under pressure", "method": {"name": "r²SCAN+U (U = 1.7 eV on Mn and 2.5 eV on Fe), from cells of slightly less and more volume with the shape and atoms relaxed, at 0 K", "program": "dft", "known_error": "In our tests of r²SCAN on nine mostly stiff crystals without moments, the gap's dE/d ln V was on average 1.0 eV from the measured one and its dE/dP 7 meV per GPa, though a soft crystal's error per GPa can be many times that, and those tests say nothing of a magnet's slopes."}, "notes": ["The remaining notes are on the crystal's structure and ground state.", "In our tests on oxides, the gap in r²SCAN with a U missed measured ones by 0.5 eV on average, and was about as often too wide as too narrow.", "r²SCAN+U can choose the wrong magnetic order, or give one to a crystal that really has none."], "caution": "Some of these results are doubtful; see the notes after them.", "values": {"gap_slope_with_pressure_meV_per_GPa": null, "gap_slope_with_log_volume_eV": null, "least_direct_gap_slope_with_log_volume_eV": 2.81, "log_moment_slope_with_log_volume": 0.26, "hydrostatic_bulk_modulus_GPa": 185}, "structure": {"cell": {"a": 5.02, "b": 5.072, "c": 5.347, "alpha": 64.99, "beta": 62.2, "gamma": 60.46}, "sites": [["Mn", "1a", 0, 0, 0], ["Mn", "1a", 0.4987, 0.4999, 0.4978], ["Fe", "1a", 0.7085, 0.7131, 0.8799], ["Ga", "1a", 0.1969, 0.2099, 0.3847], ["O", "1a", 0.1105, 0.4174, 0.685], ["O", "1a", 0.2822, 0.9218, 0.191], ["O", "1a", 0.3997, 0.7957, 0.7041], ["O", "1a", 0.592, 0.2897, 0.208], ["O", "1a", 0.807, 0.0916, 0.7152], ["O", "1a", 0.8877, 0.5823, 0.2224]], "relaxed_in": "r²SCAN+U (U = 1.7 eV on Mn and 2.5 eV on Fe)", "starting_structure": "a calculated one from the Alexandria database"}, "ground_state": {"method": "r²SCAN+U", "program": "dft", "energy_above_hull_meV_per_atom": 43, "band_gap_eV": 0.43, "magnetic_order": "ferrimagnetic"}, "notes_on_the_results": {"notes": ["With 2% less and more volume (steps of 0.02 in ln V), and the shape and atoms relaxed, in the same magnetic order, the pressure changes by +3.95 and −3.45 GPa, which is a bulk modulus of 185 GPa. Each 1% of volume changes a by 0.31%, b by 0.26% and c by 0.28%, and the angles too.", "The r²SCAN+U gap changes by −45 meV when squeezed and by +54 meV when stretched. Those make no single slope. The squeezed side alone gives a dE/d ln V of 2.27 eV and the stretched side 2.69, and neither counts as a result.", "The least direct gap changes by −53 meV when squeezed and by +59 meV when stretched, so its dE/d ln V is 2.81 eV and its dE/dP is −15.2 meV per GPa.", "The integral of the spin density's size, which is 1.28 μB per atom, changes by −0.53% when squeezed and by +0.51% when stretched, so d ln m/d ln V is 0.26. The net moment doesn't change."]}, "run_times": {"this_property": ["r²SCAN+U relaxation in a fixed cell, 11 runs (10 atoms, 448 k-points, spin-polarised): from 45 s (3 steps) to 79 s (5 steps) on 16 vCPUs (AMD EPYC), summing to 12 min.", "r²SCAN+U single point with band energies, 3 runs (10 atoms, 448 k-points, spin-polarised): from 29 s (bands at 129 k-points) to 36 s (bands at 159 k-points) on 16 vCPUs (AMD EPYC), summing to 98 s.", "Together these used 3.6 vCPU-hours."]}}